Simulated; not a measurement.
{"formula": "CsGeVF6", "space_group": "P1", "property": "band gap", "method": {"name": "HSE06, without phonons or spin–orbit coupling", "program": "dft", "known_error": "In our tests on 44 magnetic insulators of 3d metals, HSE06 missed the measured gap, mostly an edge of absorption, by 0.7 eV on average, and was usually too wide."}, "notes": ["The least direct gap is taken within one spin.", "Excitations within a partly filled d shell can absorb light far below this gap.", "Coordinates of k are in the reciprocal axes of the conventional cell.", "The remaining notes are on the crystal's structure and ground state.", "r²SCAN+U can choose the wrong magnetic order, or give one to a crystal that really has none."], "caution": "The crystal's structure or ground state is in some doubt; see the notes after the results.", "structure": {"cell": {"a": 5.711, "b": 5.831, "c": 5.658, "alpha": 88.91, "beta": 89.66, "gamma": 63.67}, "sites": [["Cs", "1a", 0, 0, 0], ["Ge", "1a", 0.3347, 0.3593, 0.4641], ["V", "1a", 0.6655, 0.6329, 0.4296], ["F", "1a", 0.022, 0.5284, 0.2721], ["F", "1a", 0.3152, 0.6854, 0.5692], ["F", "1a", 0.5182, 0.9203, 0.2261], ["F", "1a", 0.5023, 0.4469, 0.2078], ["F", "1a", 0.7703, 0.7648, 0.6725], ["F", "1a", 0.8011, 0.2961, 0.5559]], "relaxed_in": "r²SCAN+U (U = 1 eV on V)", "starting_structure": "a calculated one from the Alexandria database"}, "values": {"band_gap_eV": 3.77, "gap_type": "indirect, but nearly direct", "valence_top_at": "zone-boundary point k = (0.5, 0.5, 0.5)", "conduction_bottom_at": "zone-boundary point k = (0, 0, 0.5)", "least_direct_gap_eV": 3.8, "least_direct_gap_at": "zone-boundary point k = (0.5, 0, −0.5)", "sizes_of_the_largest_moments_within_atomic_spheres_μB": {"V": 1.46}}, "ground_state": {"method": "r²SCAN+U", "program": "dft", "energy_above_hull_meV_per_atom": 103, "band_gap_eV": 2.06, "magnetic_order": "ferromagnetic", "kind_of_order_is_decided_in_this_method": false}, "notes_on_the_results": {"notes": ["Both edges belong to the majority spin.", "The remaining notes are on the crystal's structure and ground state.", "The crystal's relaxation moved far from the starting structure.", "The magnetic order is undecided, since the lowest states are too close to rank with confidence."]}, "run_times": {"this_property": ["HSE06 single point with band energies (9 atoms, 48 k-points, bands at 6 k-points, spin-polarised): 46 s on 16 vCPUs (Intel Xeon)."]}}